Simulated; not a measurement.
{"molecule": "Si(OH)(OtBu)3", "what": "The cross section and rate for the ionisation of tris(tert-butoxy)(hydroxy)silane by electrons, with its polarisability, in the gas", "formula": "C12H28O4Si", "ligands": {"OH": "hydroxo", "OtBu": "tert-butoxo"}, "about": "Each species is calculated as one molecule in vacuum, in its lowest form found. Molecules are chosen to fill series, and some have never been made.", "series": ["The ions of Si(OH)X3, in the gas", "The ions of Si(OH)(OtBu)ₙ, in the gas"], "method": {"structure": "The lowest form found of the neutral, a singlet, from starts that the learned potential OrbMol-v2 proposed. It was relaxed in ωB97X-D3(BJ), in PySCF.", "cross_section": "The binary-encounter-Bethe (BEB) model of Kim and Rudd (Phys. Rev. A 50, 3954), a formula with no fitted constant, on the binding and kinetic energies of Hartree–Fock orbitals from PySCF 2.15.1. Those are in def2-TZVP. The level with the largest share (92%) of the orbital that ωB97X-D3(BJ)'s ion lacks is moved to ωB97M-V's vertical ionisation energy, as is any that lies above that, and the others keep Hartree–Fock's energies, which are often too deep. The rates depend strongly on those levels, so they're rougher than the peak. It's the total over all the ions that a collision gives, but leaves out excitation followed by autoionisation. Orbitals of like energies are listed together. Atoms beyond Ne have that basis uncontracted, and SBKJC core potentials, after Huo and Kim (Chem. Phys. Lett. 319, 576). Ionisation from those cores is left out.", "on_G₀W₀'s_levels": "The same sum, on ωB97X-D3(BJ)'s orbitals in that basis, with their binding energies from PySCF's G₀W₀ (density-fitted, by analytic continuation), and with no level moved. Each estimates a band of the photoelectron spectrum, without spin–orbit coupling, though beyond about 20 eV a real band often breaks up into satellites. Levels that DFT puts deeper than 40 eV only keep DFT's energies, and are marked so. A level's make-up is Löwdin's, in the free atoms' orbitals.", "dipole_and_polarisability": "ωB97M-V without its VV10 term, in PySCF, with all electrons in x2c-TZVPPall and diffuse functions. The polarisability is the electronic part alone, from the dipole in small static fields."}, "checks_against_measurements": ["On 13 measured peak cross sections of main-group molecules (etchants, CO2 and halides of Si, Ga, Ge and Sn), BEB on Hartree–Fock's levels is off by a mean of 1.54 Å² (20.6%), and it misses the limits that were set beforehand (20% in values, 50% in their differences, and 85% of those with the right sign). Its mean signed error is -9.8%, and its largest is 3.71 Å². Its differences between related molecules are 38% off, and 10 of the 11 that are clearly not zero have the right sign. On those 13, BEB on G₀W₀'s levels is off by 22.7%, and misses the limits too. On 7 more (alcohols, oxides of nitrogen and C2H2), which are too few to judge, the two are off by 12.5% and 20.6%, or 16.1% and 19.5% with a rough value for SiMe4.", "The rates, and the cross sections away from the peak, aren't checked.", "On 240 measured photoelectron bands up to 20 eV, of 50 small closed-shell molecules with no metal (matched in order), G₀W₀ is off by a mean of 0.24 eV (1.6%) and at most 1.0 eV, which passes the limit of 3% that was set beforehand. On 58 measured first bands of closed shells, many with heavy atoms, G₀W₀ is off by a mean of 0.15 eV (1.3%) and at most 0.5 eV, which passes the limit of 3% that was set beforehand. Radicals' aren't checked.", "On 16 measured polarisabilities (of hydrides, halides, three metallocenes and OsO4), ωB97M-V is off by a mean of 0.31 Å³ (3.6%), which passes the limit of 6% that was set beforehand, as do its trends. It had no case like this one, so this counts as unchecked."], "vertical_ionisation_energy_eV": {"ωB97M-V": 9.73, "PBE0-D3(BJ)": 9.18, "r²SCAN-D4": 8.71, "B2GP-PLYP-D3(BJ)": 9.58}, "Hartree–Fock_orbitals_[binding_eV,kinetic_eV,electrons]": [[11.5, 52.5, 2, "moved to the ionisation energy"], [11.6, 51.2, 2], [12.0, 46.5, 6], [12.4, 42.4, 2], [13.5, 47.0, 2], [13.6, 38.9, 10], [13.9, 31.0, 6], [14.0, 38.2, 2], [14.3, 37.1, 4], [14.5, 33.6, 2], [14.9, 31.6, 4], [15.2, 33.4, 6], [15.5, 35.8, 4], [16.6, 32.5, 6], [16.9, 33.5, 4], [17.4, 35.9, 4], [17.7, 35.8, 2], [18.2, 38.4, 2], [19.4, 45.8, 2], [20.8, 43.3, 4], [21.9, 41.1, 2], [25.4, 34.9, 12], [28.9, 40.2, 6], [36.2, 69.9, 6], [37.3, 63.4, 2], [305.6, 435.9, 24], [558.8, 794.3, 8]], "BEB_cross_section_Å²": {"10 eV": 0.0259, "12 eV": 0.266, "15 eV": 2.39, "20 eV": 10.3, "30 eV": 23.3, "50 eV": 35.2, "70 eV": 38.4, "100 eV": 38.3, "200 eV": 31.2, "500 eV": 18.6, "1000 eV": 11.4}, "its_peak": {"eV": 82, "Å²": 38.8}, "BEB_rate_coefficient_for_Maxwellian_electrons_m³_per_s": {"kT = 2 eV": {"value": 3.9e-16, "with_the_methods'_highest_and_lowest_ionisation_energies": [3.9e-16, 4.8e-16]}, "kT = 3 eV": {"value": 4.2e-15, "with_the_methods'_highest_and_lowest_ionisation_energies": [4.2e-15, 4.7e-15]}, "kT = 5 eV": {"value": 3.6e-14, "with_the_methods'_highest_and_lowest_ionisation_energies": [3.6e-14, 3.7e-14]}, "kT = 10 eV": {"value": 2.2e-13, "with_the_methods'_highest_and_lowest_ionisation_energies": [2.2e-13, 2.3e-13]}}, "on_G₀W₀'s_levels": {"G₀W₀_levels_[binding_eV,kinetic_eV,electrons,make-up]": [[10.2, 58.6, 4, "63% O 2p, 29% C 2p"], [10.7, 52.8, 4, "48% O 2p, 38% C 2p"], [10.9, 50.9, 2, "43% O 2p, 41% C 2p"], [11.2, 47.6, 2, "47% C 2p, 37% O 2p"], [12.1, 54.8, 2, "70% O 2p"], [12.4, 42.6, 2, "44% C 2p, 31% O 2p"], [12.5, 38.0, 8, "49% C 2p, 28% H 1s"], [12.7, 38.5, 2, "44% C 2p, 28% H 1s"], [13.0, 30.4, 6, "55% C 2p, 40% H 1s"], [13.2, 43.2, 2, "39% O 2p, 34% C 2p"], [13.5, 36.1, 4, "48% C 2p, 30% H 1s"], [13.9, 32.1, 6, "52% C 2p, 30% H 1s"], [14.2, 31.9, 8, "50% C 2p, 28% H 1s"], [15.3, 31.2, 8, "61% C 2p, 22% H 1s"], [15.6, 31.9, 4, "54% C 2p, 20% H 1s"], [16.1, 35.4, 4, "52% C 2p"], [16.6, 37.1, 2, "45% C 2p, 23% O 2p"], [17.7, 46.6, 2, "55% O 2p"], [18.7, 45.0, 4, "30% O 2p, 20% C 2p"], [19.7, 41.8, 2, "43% O 2p"], [22.3, 35.6, 12, "47% C 2s, 32% H 1s"], [25.0, 41.9, 6, "53% C 2s"], [30.6, 69.7, 6, "65% O 2s"], [31.6, 62.4, 2, "61% O 2s"], [279.6, 435.5, 24, "99% C 1s", "DFT's"], [522.5, 793.8, 8, "100% O 1s", "DFT's"]], "BEB_cross_section_Å²": {"12 eV": 0.676, "15 eV": 4.47, "20 eV": 14.3, "30 eV": 29.0, "50 eV": 41.6, "70 eV": 44.6, "100 eV": 43.9, "200 eV": 35.3, "500 eV": 20.9, "1000 eV": 12.7}, "its_peak": {"eV": 78, "Å²": 44.8}, "BEB_rate_coefficient_for_Maxwellian_electrons_m³_per_s": {"kT = 2 eV": 6.5e-16, "kT = 3 eV": 6.5e-15, "kT = 5 eV": 4.9e-14, "kT = 10 eV": 2.8e-13}, "agreement": "Its first level, at 10.07 eV, is 3% above ωB97M-V's vertical ionisation energy. Its peak is 16% above that on Hartree–Fock's levels, and its rate at kT = 3 eV is 53% above theirs."}, "in_ωB97M-V": {"dipole_moment_D": 0.44, "mean_polarisability_Å³": 27.3}, "atoms_in_ωB97X-D3(BJ)_Å": "Si 0.000 0.000 0.000; O -0.267 -1.048 -1.239; H 0.106 -0.777 -2.084; C -2.975 2.557 -0.314; C -2.400 1.337 0.406; C -2.458 1.527 1.923; C -3.141 0.066 -0.015; O -1.019 1.268 0.010; H -4.031 2.710 -0.042; H -2.909 2.422 -1.404; H -2.407 3.459 -0.041; H -3.501 1.622 2.263; H -1.994 0.669 2.432; H -1.915 2.441 2.211; H -2.732 -0.816 0.499; H -4.210 0.147 0.239; H -3.049 -0.092 -1.100; C 0.286 -2.092 3.316; C 0.259 -2.112 1.788; C 1.660 -2.370 1.230; C -0.733 -3.158 1.275; O -0.214 -0.812 1.392; H 0.982 -1.319 3.676; H -0.717 -1.864 3.710; H 0.606 -3.067 3.715; H 2.360 -1.591 1.566; H 1.651 -2.374 0.130; H 2.032 -3.346 1.577; H -0.427 -4.169 1.588; H -0.785 -3.128 0.177; H -1.737 -2.958 1.681; C 1.787 2.967 -0.338; C 2.169 1.681 0.398; C 3.665 1.398 0.256; C 1.778 1.763 1.875; O 1.502 0.578 -0.241; H 2.055 2.885 -1.403; H 0.704 3.141 -0.263; H 2.319 3.832 0.090; H 3.933 1.300 -0.807; H 4.260 2.214 0.695; H 3.926 0.458 0.766; H 2.019 0.823 2.394; H 0.700 1.951 1.987; H 2.323 2.583 2.367", "run_times": ["ωB97X-D3(BJ) relaxations of a neutral species, with its vibrations, and its single points in four functionals and with spin–orbit coupling, and its ions at that structure, its Hartree–Fock orbitals and its dipole in small fields, in PySCF (45 atoms): 3,853 s on 32 vCPUs (AMD EPYC).", "ωB97X-D3(BJ) single points of a neutral and its cation, with the neutral's Hartree–Fock orbitals and G0W0 levels, in PySCF (45 atoms): 1,552 s on 32 vCPUs (AMD EPYC)."]}